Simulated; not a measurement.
{"formula": "Ta5Zn", "space_group": "P4/mmm", "property": "plasma frequency and Fermi velocity", "method": {"name": "r²SCAN", "program": "The DFT code and BoltzTraP2 26.3.1", "known_error": "In our tests on 28 metals, its plasma frequencies missed the measured ones by 13% in the median and were mostly too high, most of all in the magnets Fe and FeSn, at 1.7 and 2.6 times the measured."}, "notes": ["BoltzTraP2 interpolated the bands from 192 irreducible k-points. The sums over the Fermi surface are at 300 K, without spin–orbit coupling. The plasma frequency is Drude's, unscreened. All electrons are taken to have one mean free path λ, which isn't calculated. Correlations that make electrons heavier are left out."], "structure": {"cell": {"a": 3.336, "c": 9.323}, "sites": [["Ta", "1a", 0, 0, 0], ["Ta", "2g", 0, 0, 0.3427], ["Ta", "2h", 0.5, 0.5, 0.1745], ["Zn", "1d", 0.5, 0.5, 0.5]], "relaxed_in": "r²SCAN", "starting_structure": "a calculated one from the Alexandria database"}, "values": {"plasma_frequency_eV": 5.16, "rms_fermi_velocity_1e5_m_per_s": 4.49, "resistivity_times_mean_free_path_1e-16_ohm_m2": 8.82, "lowest_plasma_frequency_eV": 3.12, "highest_plasma_frequency_eV": 5.92, "resistivity_times_mean_free_path_along_best_axis_1e-16_ohm_m2": 6.69, "resistivity_times_mean_free_path_along_worst_axis_1e-16_ohm_m2": 24.3}, "ground_state": {"method": "r²SCAN", "program": "dft", "energy_above_hull_meV_per_atom": 54, "magnetic_order": "none"}, "notes_on_the_results": {"notes": ["The plasma frequency is 5.92 eV in the ab plane and 3.12 along c, with a root mean square of 5.16. On their own k-mesh, these sums have 0.87 states per eV and atom at the Fermi level.", "The resistivity times λ is 6.69 × 10⁻¹⁶ Ω m² in the ab plane and 24.3 along c, with a harmonic mean of 8.82."]}, "run_times": {"this_property": ["r²SCAN single point with band energies, 3 runs (6 atoms, 432 k-points): from 12 s (bands at 84 k-points) to 44 s (bands at 320 k-points) on 4 vCPUs (Intel Xeon), summing to 85 s.", "BoltzTraP2, band interpolation and Boltzmann transport, 2 runs (6 atoms, 7 bands): 6 s (84 irreducible k-points) and 6 s (192 irreducible k-points) on 4 vCPUs (Intel Xeon).", "Together these used 6.5 vCPU-minutes."]}}